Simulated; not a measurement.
{"formula": "Li3Nb7O19", "space_group": "P6_3/m", "property": "effective masses", "method": {"name": "r²SCAN without spin–orbit coupling or phonons, as the bare bands' conductivity masses, averaged over each edge's carriers at 300 K", "program": "The DFT code and BoltzTraP2 26.3.1", "known_error": "In our tests against HSE06 with spin–orbit coupling, r²SCAN's mean masses were 8% off for the electrons of 12 semiconductors and 13% off for the holes of nine, which were mostly too light."}, "notes": ["A carrier's mass is the harmonic mean over directions.", "The distance to the next band is the least at one k-point, among the states within 0.1 eV of the edge.", "Coordinates of k are in the reciprocal axes of the conventional cell.", "The remaining notes are on the crystal's structure and ground state.", "The gap in r²SCAN is typically 20 to 30% too narrow, by our tests."], "caution": "Some of these results are doubtful; see the notes after them.", "structure": {"cell": {"a": 6.251, "c": 19.899}, "sites": [["Li", "6g", 0.5, 0, 0], ["Nb", "2b", 0, 0, 0], ["Nb", "12i", 0.0284, 0.3344, 0.155], ["O", "4e", 0, 0, 0.1642], ["O", "4f", "1/3", "2/3", 0.1402], ["O", "6h", 0.0753, 0.3642, 0.25], ["O", "12i", 0.0581, 0.291, 0.0547], ["O", "12i", 0.0897, 0.4235, 0.6495]], "relaxed_in": "r²SCAN", "starting_structure": "a calculated one from the Materials Project"}, "values": {"electron_mass_mₑ": 0.85, "electron_masses_by_direction_mₑ": {"in the ab plane": 1.2, "along c": 0.54}, "electron_density_of_states_mass_mₑ": 2.0, "effective_density_of_conduction_states_at_300_K_per_cm3": 7e+19, "conduction_bottom_at": "M", "distance_to_the_next_conduction_band_eV": 0.17, "hole_mass_mₑ": 2.9, "hole_masses_by_direction_mₑ": {"in the ab plane": 2.0, "along c": 24}, "hole_density_of_states_mass_mₑ": 6.9, "effective_density_of_valence_states_at_300_K_per_cm3": 4.6e+20, "valence_top_at": "Γ", "distance_to_the_next_valence_band_eV": 0.0}, "ground_state": {"method": "r²SCAN", "program": "dft", "energy_above_hull_meV_per_atom": 85, "magnetic_order": "none"}, "notes_on_the_results": {"notes": ["Two bands meet at the valence top, to within 5 meV.", "With spin–orbit coupling the valence top is at a point near k = (0, 0, 0.33), so the holes' masses may differ from these."]}, "run_times": {"this_property": ["r²SCAN single point with band energies, 7 runs (58 atoms, 32 k-points): from 11 s (bands at 1 k-point) to 2.9 min (bands at 320 k-points) on 16 vCPUs (AMD EPYC), summing to 7.8 min.", "BoltzTraP2, band interpolation and Boltzmann transport (58 atoms, 20 bands, 451 irreducible k-points): 32 s on 4 vCPUs (AMD EPYC).", "Together these used 2.1 vCPU-hours."]}}